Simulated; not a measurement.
{"step": "Si• + H₂ → Si–H + H", "site": "a dangling bond on Si, backed by two Si and one O", "place": "1.2 Å into the Si from interface 1, Si(001) under SiO₂", "stack": "SiO₂ on Si(001)", "series": ["a molecule that passivates one dangling bond and frees an H atom (at H133, a dangling bond on Si, backed by two Si and one O) in a stack of SiO₂ on Si(001), by the molecule", "the step X• + H₂ → X–H + H (X is the site's own atom), at the dangling bonds in a stack of SiO₂ on Si(001)"], "model": "The clean cell has 258 atoms and is 12.2 × 12.2 Å in the plane. It repeats 18 Å of Si and 12 Å of amorphous SiO₂, with no vacuum. In the plane the Si has r²SCAN's lattice constant (a = 5.444 Å). The film is one small, fully bonded network of about 2.3 g/cm³, which stands in for the glass. The channel's atoms with one, two and three bonds to O number 2, 6 and 2 at interface 1, and 4, 5 and 2 at interface 2. The cell is one of 48 networks that were annealed by switching bonds under a model of springs, with six H atoms on chosen sorts of site. The learned potential PET-MAD relaxed the lowest, and r²SCAN chose among eight for a low energy, a clean gap, a small field in the channel and a usual density. The cell was aged until 47 anneals and pushes with PET-MAD proposed nothing that r²SCAN put 0.01 eV lower. r²SCAN then relaxed its atoms and its period. A real interface has many local structures, and this is only one.", "method": "Plane-wave PAW DFT in our DFT code, with waves that fade out about a cutoff of 510 eV and end at 561, the one k-point (¼, ¼, ¼) and 0.01 eV of Gaussian smearing. A model of springs sketched routes for this step, with its possible partners and the sides from which they meet. A learned potential followed those, and proposed 4 routes. The meta-GGA r²SCAN took a single point at each one's top, and relaxed the ends of each, with all atoms free in a fixed lattice. It ran a climbing-image nudged elastic band of five inner images on 3 of them, and the one with about the lowest top is given, with a preference for the named bonds and for low ends. The screened hybrid HSE06 then relaxed that route's ends and band again. The values in the double range-separated hybrid HISS and the long-range corrected hybrid LC-ωPBE are single points on HSE06's structures. The values in r²SCAN+rVV10 and the GGA RPBE are single points on r²SCAN's structures. The periodic images of each stage's fitted dipole are removed by this study's own model of layered dielectrics. Every functional's start, top and end were solved with a search for lower electronic states. This is one step at one site of one model, and another mechanism can be lower. The energies have no vibrations, tunnelling or temperature.", "known_errors": "Against 10 measured activation energies of H₂'s reaction with dangling bonds and of the H's loss, with zero-point terms, HSE06 was 0.35 eV off on average (16% of their size). That missed our marks, but beat predicting no change between like cases. The others' mean misses were: HISS 0.36 eV (17%), r²SCAN 0.39 eV (18%). At the Si and Ge of a channel, its barriers counted from H₂ in the gas were on average 0.33 eV too low (21%), and its energies to free an H atom 0.48 eV too high (18%). Some of the measured barriers count from H₂ dissolved in the oxide, which could move that first error by 0.1 eV (6%) either way. Those are all in Si, SiGe, SiC or SiO₂, and no other material's, passivant's or step's energy was checked. In 162 cases drawn at random, a wider search from another seed found a top over 0.1 eV lower in r²SCAN for 11, by up to 1.05 eV (65% of its barrier). In 124 cases, VASP's r²SCAN barrier on the same structures differed by 0.01 eV on average (0.9%). A site alone was relaxed once from the clean stack's structure, with no search for lower forms. ", "notes": ["In HSE06 and r²SCAN the H that is given off ends bonded to Si127, and not as a free atom."], "conventions": "The reaction energy is the end's less the start's. Each is this route's own local minimum, with the reactants or the products side by side, and their lowest form can lie well under it. Atoms keep their numbers in the clean stack, but for added ones and the site's own H, which follow those, and z runs across the layers. Each near atom is given in one periodic image, so a bond may cross the cell's edge. An IAO charge is an atom's charge in our DFT code's intrinsic atomic orbitals.", "bonds_in_HSE06": {"broken": ["Si124–Si127", "H259–H260"], "formed": ["Si127–H260", "Si128–H259"]}, "barrier_eV": {"HSE06": 0.87, "HISS": 0.91, "LC-ωPBE": 0.9, "r²SCAN": 0.85, "r²SCAN+rVV10": 0.85, "RPBE": 0.91}, "reverse_barrier_eV": {"HSE06": 1.27, "HISS": 1.42, "LC-ωPBE": 1.42, "r²SCAN": 1.27, "r²SCAN+rVV10": 1.24, "RPBE": 1.14}, "reaction_energy_eV": {"HSE06": -0.4, "HISS": -0.51, "LC-ωPBE": -0.52, "r²SCAN": -0.41, "r²SCAN+rVV10": -0.39, "RPBE": -0.22}, "eV over the neutral dangling bond alone and H₂ in the gas": {"start": {"HSE06": 0.13, "HISS": 0.09, "LC-ωPBE": 0.11, "r²SCAN": 0.08, "r²SCAN+rVV10": -0.01, "RPBE": 0.35}, "top": {"HSE06": 1.0, "HISS": 1.0, "LC-ωPBE": 1.01, "r²SCAN": 0.93, "r²SCAN+rVV10": 0.84, "RPBE": 1.27}, "end": {"HSE06": -0.27, "HISS": -0.42, "LC-ωPBE": -0.41, "r²SCAN": -0.34, "r²SCAN+rVV10": -0.4, "RPBE": 0.13}}, "eV over the neutral passivated site alone and a free H atom": {"start": {"HSE06": -0.77, "HISS": -0.74, "LC-ωPBE": -0.68, "r²SCAN": -0.94, "r²SCAN+rVV10": -1.01, "RPBE": -0.75}, "top": {"HSE06": 0.1, "HISS": 0.17, "LC-ωPBE": 0.22, "r²SCAN": -0.09, "r²SCAN+rVV10": -0.16, "RPBE": 0.16}, "end": {"HSE06": -1.17, "HISS": -1.25, "LC-ωPBE": -1.2, "r²SCAN": -1.35, "r²SCAN+rVV10": -1.4, "RPBE": -0.98}}, "reaction_energy_between_the_separated_parts_eV": {"HSE06": 0.9, "HISS": 0.83, "LC-ωPBE": 0.79, "r²SCAN": 1.02, "r²SCAN+rVV10": 1.0, "RPBE": 1.11}, "agreement_of_the_functionals": {"spread_of_the_barrier": "0.06 eV, or 7% of HSE06's barrier", "all_give_the_reaction_energy_one_sign": true}, "paths": {"HSE06": {"distance_along_it_angstrom": [0.0, 1.01, 2.47, 3.69, 4.12, 5.23, 6.38], "uncorrected_energy_eV": [0.0, 0.03, 0.87, 0.1, 0.01, 0.04, -0.4], "lengths_angstrom": {"Si124–Si127": [2.47, 2.47, 2.46, 2.42, 2.45, 3.06, 3.69], "Si127–H260": [2.9, 3.29, 2.91, 2.34, 2.3, 1.52, 1.51], "Si128–H259": [3.25, 2.54, 1.55, 1.49, 1.49, 1.49, 1.49], "H259–H260": [0.74, 0.75, 1.33, 2.74, 3.02, 3.17, 3.95]}}, "r²SCAN": {"distance_along_it_angstrom": [0.0, 0.57, 1.59, 2.36, 3.57, 4.7, 5.97], "uncorrected_energy_eV": [0.0, 0.02, 0.15, 0.85, 0.14, 0.1, -0.41], "lengths_angstrom": {"Si124–Si127": [2.48, 2.48, 2.48, 2.47, 2.41, 2.91, 3.67], "Si127–H260": [2.89, 2.96, 3.22, 3.0, 2.39, 1.54, 1.51], "Si128–H259": [3.28, 2.8, 2.21, 1.55, 1.49, 1.49, 1.49], "H259–H260": [0.74, 0.74, 0.76, 1.38, 2.71, 3.12, 3.93]}}}, "hydrogen's_vibrations_in_r²SCAN": {"moving_atoms_with_all_others_held": ["H259", "H260"], "harmonic_modes_per_cm": {"start": [219, 241, 268, 388, 434, 4390], "top": ["756i", 201, 348, 540, 772, 1712], "end": [629, 643, 735, 744, 1896, 2149], "H₂ in the gas": [4437]}, "zero_point_energy_to_add_eV": {"barrier": {"H": -0.147, "D": -0.104}, "top_over_H₂_in_the_gas": {"H": -0.05, "D": -0.04}, "reverse_barrier": {"H": -0.2, "D": -0.141}, "reaction_energy": {"H": 0.053, "D": 0.038}}}, "rates": {"about": "Estimates as (kT/h) exp(−barrier/kT), with any zero-point term above, and with no entropy or tunnelling. They are for atoms that already lie as at that end, so the supply of a reactant isn't in them. A barrier under 0.15 eV has none, nor has a path with no top between its ends, or an end that is held or that lies over a dip. The isotope ratio is from the harmonic partition functions of the modes above. An error of 0.1 eV is a factor of 18 at 125 °C, and of 6 at 400 °C.", "forward at 125 °C": {"log10_per_second": {"HSE06": 3.8, "HISS": 3.3, "LC-ωPBE": 3.4, "r²SCAN": 4.0, "r²SCAN+rVV10": 4.0, "RPBE": 3.3}, "spread_in_decades": 0.7, "rate_over_that_with_D_for_every_moving_H": 5.1}, "forward at 400 °C": {"log10_per_second": {"HSE06": 7.7, "HISS": 7.4, "LC-ωPBE": 7.5, "r²SCAN": 7.9, "r²SCAN+rVV10": 7.9, "RPBE": 7.4}, "spread_in_decades": 0.5, "rate_over_that_with_D_for_every_moving_H": 3.0}, "reverse at 125 °C": {"log10_per_second": {"HSE06": -0.6, "HISS": -2.5, "LC-ωPBE": -2.5, "r²SCAN": -0.6, "r²SCAN+rVV10": -0.2, "RPBE": 1.0}, "spread_in_decades": 3.5, "rate_over_that_with_D_for_every_moving_H": 4.2}, "reverse at 400 °C": {"log10_per_second": {"HSE06": 5.1, "HISS": 4.0, "LC-ωPBE": 4.0, "r²SCAN": 5.1, "r²SCAN+rVV10": 5.4, "RPBE": 6.1}, "spread_in_decades": 2.1, "rate_over_that_with_D_for_every_moving_H": 2.3}}, "electrons_in_HSE06": {"gap of Si, eV": 1.13, "start": {"iao_charges": {"H259": 0.01, "H260": -0.01, "Si128": 0.54}, "hirshfeld_spins": {"Si128": 0.57}, "localised orbitals over the valence edge of Si": [{"eV": -0.03, "spin": "up", "filling": 1.0, "largest_shares": {"Si128": 0.37, "Si117": 0.08, "Si112": 0.07}}]}, "top": {"iao_charges": {"H259": -0.08, "H260": -0.04, "Si128": 0.7}, "hirshfeld_spins": {"H260": 0.5, "Si128": 0.14}}, "end": {"iao_charges": {"H259": -0.1, "H260": -0.13, "Si128": 0.7}, "hirshfeld_spins": {"Si124": 0.51}, "localised orbitals over the valence edge of Si": [{"eV": 0.3, "spin": "up", "filling": 1.0, "largest_shares": {"Si124": 0.37, "H260": 0.08, "H132": 0.07}}]}}, "ends_in_HSE06": {"start": [{"atom": "H259", "bonds_angstrom": {"H260": 0.745}}, {"atom": "H260", "bonds_angstrom": {"H259": 0.745}}, {"atom": "Si128", "bonds_angstrom": {"O181": 1.639, "Si112": 2.32, "Si117": 2.331}, "bond_angles_degrees": [104.3, 105.0, 113.7]}], "end": [{"atom": "H259", "bonds_angstrom": {"Si128": 1.486}}, {"atom": "H260", "bonds_angstrom": {"Si127": 1.506}}, {"atom": "Si128", "bonds_angstrom": {"H259": 1.486, "O181": 1.635, "Si112": 2.322, "Si117": 2.327}, "bond_angles_degrees": [104.4, 105.6, 109.2, 110.7, 113.0, 113.2]}]}, "near_atoms_in_HSE06_angstrom": {"start": {"H260": [-0.39, -0.47, 0.92], "H259": [-0.21, 0.24, 0.82], "Si128": [1.85, -1.33, -1.14], "O216": [0.77, 2.53, 0.62], "Si127": [-2.02, -1.84, -1.05], "Si117": [-0.09, -1.71, -2.39], "Si118": [-1.3, 1.79, -2.05], "Si124": [-2.92, 0.44, -0.81], "O239": [-1.58, -2.62, 0.34], "Si129": [0.44, 2.97, -0.93], "O221": [-0.43, 0.91, 3.36], "O181": [2.29, -2.81, -0.6], "Si108": [-0.62, 0.16, -3.65], "O199": [0.25, -1.6, 3.34], "Si162": [0.67, -0.15, 3.89], "O213": [2.14, 0.28, 3.36], "O232": [-2.8, 1.5, 2.39], "Si148": [-3.84, 0.73, 1.41], "Si112": [3.65, -0.62, -2.41], "Si145": [-1.9, 1.44, 3.73], "O176": [-4.13, -0.76, 2.02], "O256": [5.01, 0.16, 0.39], "Si107": [0.54, -3.57, -3.7], "Si130": [2.81, -4.32, -0.94], "Si116": [-3.67, -2.99, -2.28], "Si113": [-4.86, 0.5, -2.19], "Si103": [-4.3, -1.21, -3.69]}, "top, those over 0.1 Å from the start": {"H260": [0.0, 0.0, 0.0], "H259": [1.26, -0.42, -0.04]}, "end, those over 0.1 Å from the start": {"H260": [-2.3, -0.8, -0.59], "H259": [1.58, -0.47, 0.06], "Si127": [-1.81, -2.15, -1.05], "Si117": [0.01, -1.75, -2.43], "Si124": [-3.2, 1.25, -0.8], "O239": [-1.27, -2.92, 0.29], "Si129": [0.49, 2.88, -0.95], "O221": [-0.48, 0.83, 3.3], "O232": [-2.83, 1.63, 2.45], "Si148": [-3.88, 0.9, 1.45], "O176": [-4.08, -0.64, 1.98]}}, "other_routes_in_r²SCAN": ["Its top lies 0.07 eV under the given one's.", "Its top lies 0.11 eV over the given one's."], "run_times": ["r²SCAN relaxation in our DFT code (258 atoms): 66 s on 16 vCPUs (AMD EPYC).", "r²SCAN single point with a search for lower states in our DFT code, 5 runs (257 to 259 atoms): 119 to 183 s each on 16 vCPUs (AMD EPYC).", "sketches of the reaction's routes from a model of springs: 3 s on 2 vCPUs (AMD EPYC).", "searches for saddles and their ends with a learned potential, and not DFT (259 atoms): 71 s on one shared H100.", "r²SCAN single point in our DFT code, 4 runs (259 atoms): 52 to 82 s each on 16 vCPUs (AMD EPYC).", "r²SCAN relaxation of a reaction's end in our DFT code, 9 runs (257 to 259 atoms): 109 to 183 s each on 16 vCPUs (AMD EPYC).", "r²SCAN elastic band in our DFT code, 3 runs (259 atoms): 988 to 1,710 s each on 32 vCPUs (AMD EPYC).", "HSE06 relaxation in our DFT code (258 atoms): 20 s on one H100.", "HSE06 single point with a search for lower states in our DFT code, 5 runs (257 to 259 atoms): 34 to 47 s each on one H200.", "HSE06 relaxation of a reaction's end in our DFT code (259 atoms): 20 s on one H100.", "HSE06 relaxation of a reaction's end in our DFT code, 2 runs (257 to 259 atoms): 19 to 23 s each on one H200.", "HSE06 elastic band in our DFT code (259 atoms): 243 s on one H200.", "HISS single point with a search for lower states in our DFT code, 5 runs (257 to 259 atoms): 48 to 70 s each on one H200.", "RPBE single point with a search for lower states in our DFT code, 5 runs (257 to 259 atoms): 65 to 171 s each on 16 vCPUs (AMD EPYC).", "r²SCAN+rVV10 single point with a search for lower states in our DFT code, 5 runs (257 to 259 atoms): 100 to 203 s each on 16 vCPUs (AMD EPYC).", "LC-ωPBE single point with a search for lower states in our DFT code, 5 runs (257 to 259 atoms): 83 to 118 s each on one H200.", "r²SCAN displacements of hydrogen in our DFT code, 3 runs (259 atoms): 398 to 559 s each on 16 vCPUs (AMD EPYC)."]}